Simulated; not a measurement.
{"subject": "A step of wet etching: the Si–N bond of Si(NH₂)₂F–NHSiH₃, attacked in water by HF, with 6 further water molecules", "context": "The cluster is a free molecule that stands for one site of silicon nitride, with no lattice to hold it. The etchant is met in dilute HF. Clusters and etchants are crossed systematically, so this needn't be a workable etch, and one step's rate isn't a film's etch rate.", "cluster_smiles": "N[Si:1](N)(F)[NH:2][SiH3]", "etchant_smiles": "[FH:3]", "numbered_atoms": "1 is the centre, 2 leaves it, and 3 or an atom like it attacks. Protons on N, O, S and halogens are free to move, so the names are of the starting forms.", "total_charge": 0, "method": {"search": "A learned potential (OrbMol-v2), with a correction for the solvent that we fitted to DFT, searched at random for the complexes, intermediates and saddles, with protons passing directly or by way of the other molecules. It kept only paths on which the named etchant breaks the named bond, though a water may bind the centre too, and which leave the cluster's other bonds whole. So an attack by another of the molecules, on another bond or on a capping group may be faster. Most of that search ran on a quicker network that we taught to copy the potential, which then refined the lowest. All structures are closed shells, so no path by way of radicals, or of the solid's own electrons and holes, was searched.", "structures_and_vibrations": "B3LYP-D4 in PySCF, in a C-PCM continuum of water with SMD's radii (but at least 2 Å for metals), then converged the lowest candidates, followed each saddle downhill to both its ends by relaxations in short steps, and gave the vibrations, by differences of its forces. Its basis is def2-SVP on H to F, and def2-TZVP on heavier atoms without the main groups' f functions, with diffuse functions on N, chalcogens and halogens. Every structure, vibration and energy here is from DFT or beyond. ", "energies": "Final energies are single points by PySCF, in the def2-TZVPD basis with density fitting, in SMD's continuum of water at 25 °C, with SMD18's radii for Br and I and at least 2 Å for each metal. Elements past Kr have def2's scalar-relativistic core potentials, and there is no other relativity, no spin–orbit coupling and no counterpoise correction. The second continuum is C-PCM, with 1.2 times the van der Waals radii (1.32 Å for H, and at least 2.4 Å for metals) and no surface tensions. The values in a vacuum are on the same structures. There most ions with two or more negative charges don't bind their last electrons, which only the basis holds in. CCSD(T) is a composite estimate of its basis limit in a vacuum, with ωB97M-V's solvation energy added: Hartree–Fock in quadruple zeta, MP2's correlation extrapolated from triple and quadruple zeta (both by PySCF), and Psi4's DLPNO-CCSD(T) less its local MP2 in triple zeta, with its normal cut-offs, but for a tight one on pairs and looser ones on triples. The bases are jun-cc-pV(n+d)Z for H, B to F and Al to Cl, cc-pwCVnZ for the d block, and aug-cc-pwCVnZ less its highest diffuse shell for the heavier p block, with core potentials from Cu on. The d block's outer cores and the heavier p block's d shells are correlated, and other cores are frozen. On 14 small reactions of ours, the local approximation was 0.014 eV (0.6% of their mean size) from canonical CCSD(T) on average, and at most 0.04 eV (3%), and bound every complex a little too weakly.", "charges_and_bond_orders": "Charges, Wiberg's bond orders (both in intrinsic atomic orbitals) and frontier levels are ωB97M-V's in SMD. Atoms are numbered by their lines in that point's own structure, and angles are in degrees.", "free_energies": "A free energy adds to each method's energy the zero-point and thermal terms of a rigid rotor and harmonic oscillator, with Grimme's free-rotor entropy for soft modes, at 1 mol/L. Each state is the lowest arrangement that was found for it, with no symmetry number or entropy of conformers, so values are for one bond. Changes of conformer and of hydrogen bonds, the moves of protons away from an intermediate's centre or within the reactants' and products' complexes, and a metal's uptake of water are all taken to be fast.", "barriers_and_rates": "The barrier is the largest rise in free energy along the path, from the separate reactants, their complex, or any intermediate that is reached before that rise's top. B3LYP-D4, with estimated thermal terms, judges which minima off the path are so reached. But where such a minimum seemed deep enough to raise the barrier, and its way in lay within about 30 kJ/mol of that top, ωB97M-V at 25 °C settles it for all methods. Every method's barrier is along the path that is lowest by ωB97M-V, which needn't be its own lowest. Rates are Eyring's, with no tunnelling or recrossing. The continuum is that of pure water at 25 °C at every temperature, which is a rough stand-in for a hot or concentrated bath, and its own entropy is counted in the energy. Bringing molecules together costs a gas's entropy here, so a barrier from the separate reactants probably grows too fast with temperature, by roughly 15 kJ/mol in 100 K, and these rates give no reliable activation energy."}, "known_errors": "These calculations missed their check against measurements, in every method. On 31 measured rates of molecules in water, ωB97M-V's barriers are 13 kJ/mol (17%) off on average, which is over a hundredfold in rate. It orders 49 of 53 clearly different pairs of molecules' rates rightly, but its differences are about as far off as the measured ones are large. Against 19 etch rates of Si, Ge and their compounds, each taken as one site's barrier, it's 27 kJ/mol (30%) off, and orders only 16 of 21 clear pairs rightly, so it doesn't predict selectivities. Its 22 activation energies are 30 kJ/mol (51%) too low on average. No molecule tested an oxidation, fluoride's attack on Si, or any bond of Si or Ge but Si–O, and nothing tested HfO₂, ZrO₂, a low-k film or any III–V compound but AlN. For Si–N bonds, ωB97M-V's barriers are 38 kJ/mol (40%) too low on average against six etch rates of silicon nitride, and they wrongly make it faster than silica in dilute HF. In our own tests, three new searches in place of the one, with an earlier and less thorough way of following them up, moved 102 barriers by 4 kJ/mol (6%) on average, 13 of them by over 10, and by at most 26. Converging and vibrating the structures again in a triple-zeta basis on every atom moved 21 smaller cases' barriers by 1.2 kJ/mol (1.4%) on average, and by at most 4. The forces leave out the grid's response. Adding it, on a finer grid, moved 34 structures' free energies by 0.3 kJ/mol on average (0.4% of a typical barrier), and by at most 3.", "separate_reactants": {"about": "The zero of every level is the cluster alone at 1 mol/L, and the etchant together with its waters at 1 mol/L, each in the continuum.", "cluster": {"centre": "Si2", "centre's_charge": 1.85, "centre's_neighbours": [{"atoms": "Si2–N5", "group": "NH(Si), which leaves", "length_ang": 1.715, "bond_order": 0.76, "charge": -1.21, "hydrogen_bonds_accepted": 0}, {"atoms": "Si2–N1", "group": "NH₂", "length_ang": 1.704, "bond_order": 0.82, "charge": -1.06, "hydrogen_bonds_accepted": 0, "angle_from_the_leaving_atom": 121}, {"atoms": "Si2–N3", "group": "NH₂", "length_ang": 1.691, "bond_order": 0.86, "charge": -1.05, "hydrogen_bonds_accepted": 0, "angle_from_the_leaving_atom": 106}, {"atoms": "Si2–F4", "group": "F", "length_ang": 1.635, "bond_order": 0.59, "charge": -0.6, "hydrogen_bonds_accepted": 0, "angle_from_the_leaving_atom": 104}], "highest_filled_eV": -9.524, "lowest_empty_eV": 0.815}, "etchant_with_its_waters": {"molecules": "HF + 6 H₂O", "highest_filled_eV": -11.589}}, "mechanism": "associative: the centre takes a new group, and the bond breaks afterwards", "lowest_path_found": [{"point": "the reactants' complex", "molecules": "Si₂H₉N₃F⁺ + F⁻ + 6 H₂O", "free_energy_at_25_C_kJ_per_mol": {"ωB97M-V": 12.3, "PBE0-D3(BJ)": 10.6, "r²SCAN-D4": 8.1, "LC-ωPBE-D3(BJ)": 13.9, "ωB97M-V in C-PCM": 21.7}, "energy_without_thermal_terms_by_ωB97M-V_kJ_per_mol": -60.4, "centre": "Si2", "centre's_charge": 1.89, "centre's_neighbours": [{"atoms": "Si2–N5", "group": "NH(Si), which leaves", "length_ang": 1.679, "bond_order": 0.87, "charge": -1.2, "hydrogen_bonds_accepted": 0}, {"atoms": "Si2–N1", "group": "NH₂", "length_ang": 1.689, "bond_order": 0.87, "charge": -1.03, "hydrogen_bonds_accepted": 1, "angle_from_the_leaving_atom": 114}, {"atoms": "Si2–N3", "group": "NH₃", "length_ang": 1.798, "bond_order": 0.6, "charge": -0.83, "hydrogen_bonds_accepted": 0, "angle_from_the_leaving_atom": 113}, {"atoms": "Si2–F4", "group": "F", "length_ang": 1.614, "bond_order": 0.63, "charge": -0.58, "hydrogen_bonds_accepted": 0, "angle_from_the_leaving_atom": 108}]}, {"point": "saddle 1", "what": "Between the two ends of its descents, Si2–F7 forms.", "unstable_mode_per_cm": "89i", "that_mode_mostly_changes": ["Si2–F7"], "free_energy_at_25_C_kJ_per_mol": {"ωB97M-V": 21.3, "PBE0-D3(BJ)": 27.4, "r²SCAN-D4": 19.7, "LC-ωPBE-D3(BJ)": 24.3, "ωB97M-V in C-PCM": 39.8}, "energy_without_thermal_terms_by_ωB97M-V_kJ_per_mol": -48.8, "centre": "Si2", "centre's_charge": 1.89, "centre's_neighbours": [{"atoms": "Si2–N5", "group": "NH(Si), which leaves", "length_ang": 1.689, "bond_order": 0.82, "charge": -1.19, "hydrogen_bonds_accepted": 0}, {"atoms": "Si2–N1", "group": "NH₂", "length_ang": 1.678, "bond_order": 0.89, "charge": -1.04, "hydrogen_bonds_accepted": 0, "angle_from_the_leaving_atom": 123}, {"atoms": "Si2–N3", "group": "NH₃", "length_ang": 1.82, "bond_order": 0.56, "charge": -0.81, "hydrogen_bonds_accepted": 0, "angle_from_the_leaving_atom": 110}, {"atoms": "Si2–F4", "group": "F", "length_ang": 1.616, "bond_order": 0.62, "charge": -0.58, "hydrogen_bonds_accepted": 0, "angle_from_the_leaving_atom": 106}, {"atoms": "Si2–F7", "group": "F", "length_ang": 2.78, "bond_order": 0.06, "charge": -0.68, "hydrogen_bonds_accepted": 3, "angle_from_the_leaving_atom": 83}]}, {"point": "intermediate 1", "what": "an adduct", "molecules": "Si₂H₉N₃F₂ + 6 H₂O", "free_energy_at_25_C_kJ_per_mol": {"ωB97M-V": -40.2, "PBE0-D3(BJ)": -34.9, "r²SCAN-D4": -40.4, "LC-ωPBE-D3(BJ)": -36.5, "ωB97M-V in C-PCM": -25.7}, "energy_without_thermal_terms_by_ωB97M-V_kJ_per_mol": -122.4, "centre": "Si2", "centre's_charge": 1.86, "centre's_neighbours": [{"atoms": "Si2–N5", "group": "NH(Si), which leaves", "length_ang": 1.722, "bond_order": 0.79, "charge": -1.18, "hydrogen_bonds_accepted": 0}, {"atoms": "Si2–N1", "group": "NH₃", "length_ang": 1.869, "bond_order": 0.52, "charge": -0.78, "hydrogen_bonds_accepted": 0, "angle_from_the_leaving_atom": 116}, {"atoms": "Si2–N3", "group": "NH₂", "length_ang": 1.733, "bond_order": 0.78, "charge": -1.0, "hydrogen_bonds_accepted": 1, "angle_from_the_leaving_atom": 130}, {"atoms": "Si2–F4", "group": "F", "length_ang": 1.708, "bond_order": 0.49, "charge": -0.66, "hydrogen_bonds_accepted": 0, "angle_from_the_leaving_atom": 93}, {"atoms": "Si2–F7", "group": "F", "length_ang": 1.749, "bond_order": 0.43, "charge": -0.62, "hydrogen_bonds_accepted": 1, "angle_from_the_leaving_atom": 90}]}, {"point": "saddle 2", "what": "Between the two ends of its descents, Si2–O11 forms.", "unstable_mode_per_cm": "114i", "that_mode_mostly_changes": ["Si2–O11"], "free_energy_at_25_C_kJ_per_mol": {"ωB97M-V": 7.9, "PBE0-D3(BJ)": 18.5, "r²SCAN-D4": 6.3, "LC-ωPBE-D3(BJ)": 16.1, "ωB97M-V in C-PCM": 12.6}, "energy_without_thermal_terms_by_ωB97M-V_kJ_per_mol": -71.4, "centre": "Si2", "centre's_charge": 1.85, "centre's_neighbours": [{"atoms": "Si2–N5", "group": "NH(Si), which leaves", "length_ang": 1.749, "bond_order": 0.7, "charge": -1.21, "hydrogen_bonds_accepted": 0}, {"atoms": "Si2–N1", "group": "NH₂", "length_ang": 1.79, "bond_order": 0.69, "charge": -0.97, "hydrogen_bonds_accepted": 1, "angle_from_the_leaving_atom": 108}, {"atoms": "Si2–N3", "group": "NH₃", "length_ang": 1.934, "bond_order": 0.48, "charge": -0.75, "hydrogen_bonds_accepted": 0, "angle_from_the_leaving_atom": 96}, {"atoms": "Si2–F4", "group": "F", "length_ang": 1.711, "bond_order": 0.48, "charge": -0.61, "hydrogen_bonds_accepted": 1, "angle_from_the_leaving_atom": 96}, {"atoms": "Si2–F7", "group": "F", "length_ang": 1.683, "bond_order": 0.53, "charge": -0.64, "hydrogen_bonds_accepted": 0, "angle_from_the_leaving_atom": 99}, {"atoms": "Si2–O11", "group": "OH₂", "length_ang": 2.501, "bond_order": 0.15, "charge": -0.78, "hydrogen_bonds_accepted": 0, "angle_from_the_leaving_atom": 169}]}, {"point": "intermediate 2", "what": "an adduct", "molecules": "Si₂H₁₁N₃OF₂ + 5 H₂O", "free_energy_at_25_C_kJ_per_mol": {"ωB97M-V": -4.7, "PBE0-D3(BJ)": 3.3, "r²SCAN-D4": -12.1, "LC-ωPBE-D3(BJ)": 0.2, "ωB97M-V in C-PCM": 0.7}, "energy_without_thermal_terms_by_ωB97M-V_kJ_per_mol": -86.8, "centre": "Si2", "centre's_charge": 1.82, "centre's_neighbours": [{"atoms": "Si2–N5", "group": "NH(Si), which leaves", "length_ang": 1.785, "bond_order": 0.65, "charge": -1.2, "hydrogen_bonds_accepted": 0}, {"atoms": "Si2–N1", "group": "NH₂", "length_ang": 1.825, "bond_order": 0.63, "charge": -0.95, "hydrogen_bonds_accepted": 1, "angle_from_the_leaving_atom": 99}, {"atoms": "Si2–N3", "group": "NH₃", "length_ang": 1.99, "bond_order": 0.42, "charge": -0.75, "hydrogen_bonds_accepted": 0, "angle_from_the_leaving_atom": 90}, {"atoms": "Si2–F4", "group": "F", "length_ang": 1.735, "bond_order": 0.46, "charge": -0.61, "hydrogen_bonds_accepted": 1, "angle_from_the_leaving_atom": 92}, {"atoms": "Si2–F7", "group": "F", "length_ang": 1.697, "bond_order": 0.5, "charge": -0.65, "hydrogen_bonds_accepted": 0, "angle_from_the_leaving_atom": 95}, {"atoms": "Si2–O11", "group": "OH₂", "length_ang": 1.936, "bond_order": 0.39, "charge": -0.71, "hydrogen_bonds_accepted": 0, "angle_from_the_leaving_atom": 172}]}, {"point": "saddle 3", "what": "Between the two ends of its descents, H15 moves from O10 to N1.", "unstable_mode_per_cm": "690i", "that_mode_mostly_changes": ["N1–H15", "O10–H15"], "free_energy_at_25_C_kJ_per_mol": {"ωB97M-V": -5.7, "PBE0-D3(BJ)": -1.9, "r²SCAN-D4": -19.2, "LC-ωPBE-D3(BJ)": -3.7, "ωB97M-V in C-PCM": -0.6}, "energy_without_thermal_terms_by_ωB97M-V_kJ_per_mol": -82.3, "note": "By ωB97M-V, with the thermal terms, it lies under a neighbouring minimum, and so is no barrier from that side.", "centre": "Si2", "centre's_charge": 1.83, "centre's_neighbours": [{"atoms": "Si2–N5", "group": "NH(Si), which leaves", "length_ang": 1.782, "bond_order": 0.66, "charge": -1.2, "hydrogen_bonds_accepted": 0}, {"atoms": "Si2–N1", "group": "NH₂", "length_ang": 1.845, "bond_order": 0.6, "charge": -0.9, "hydrogen_bonds_accepted": 1, "angle_from_the_leaving_atom": 99}, {"atoms": "Si2–N3", "group": "NH₃", "length_ang": 1.98, "bond_order": 0.43, "charge": -0.75, "hydrogen_bonds_accepted": 0, "angle_from_the_leaving_atom": 91}, {"atoms": "Si2–F4", "group": "F", "length_ang": 1.728, "bond_order": 0.46, "charge": -0.61, "hydrogen_bonds_accepted": 1, "angle_from_the_leaving_atom": 92}, {"atoms": "Si2–F7", "group": "F", "length_ang": 1.693, "bond_order": 0.51, "charge": -0.65, "hydrogen_bonds_accepted": 0, "angle_from_the_leaving_atom": 95}, {"atoms": "Si2–O11", "group": "OH₂", "length_ang": 1.925, "bond_order": 0.4, "charge": -0.72, "hydrogen_bonds_accepted": 0, "angle_from_the_leaving_atom": 173}], "other_changing_bonds": [{"atoms": "N1–H15", "length_ang": 1.376, "bond_order": 0.37}, {"atoms": "O10–H15", "length_ang": 1.155, "bond_order": 0.49}]}, {"point": "intermediate 3", "what": "an adduct", "molecules": "Si₂H₁₂N₃OF₂⁺ + OH⁻ + 4 H₂O", "free_energy_at_25_C_kJ_per_mol": {"ωB97M-V": -18.2, "PBE0-D3(BJ)": -15.9, "r²SCAN-D4": -32.8, "LC-ωPBE-D3(BJ)": -19.2, "ωB97M-V in C-PCM": -10.3}, "energy_without_thermal_terms_by_ωB97M-V_kJ_per_mol": -101.8, "centre": "Si2", "centre's_charge": 1.84, "centre's_neighbours": [{"atoms": "Si2–N5", "group": "NH(Si), which leaves", "length_ang": 1.773, "bond_order": 0.67, "charge": -1.2, "hydrogen_bonds_accepted": 0}, {"atoms": "Si2–N1", "group": "NH₃", "length_ang": 1.926, "bond_order": 0.49, "charge": -0.77, "hydrogen_bonds_accepted": 0, "angle_from_the_leaving_atom": 95}, {"atoms": "Si2–N3", "group": "NH₃", "length_ang": 1.951, "bond_order": 0.45, "charge": -0.75, "hydrogen_bonds_accepted": 0, "angle_from_the_leaving_atom": 93}, {"atoms": "Si2–F4", "group": "F", "length_ang": 1.713, "bond_order": 0.47, "charge": -0.61, "hydrogen_bonds_accepted": 1, "angle_from_the_leaving_atom": 91}, {"atoms": "Si2–F7", "group": "F", "length_ang": 1.683, "bond_order": 0.52, "charge": -0.64, "hydrogen_bonds_accepted": 0, "angle_from_the_leaving_atom": 95}, {"atoms": "Si2–O11", "group": "OH₂", "length_ang": 1.865, "bond_order": 0.44, "charge": -0.73, "hydrogen_bonds_accepted": 0, "angle_from_the_leaving_atom": 176}]}, {"point": "saddle 4", "what": "Between the two ends of its descents, H26 moves from O9 to O10 and H32 moves from O11 to O9.", "unstable_mode_per_cm": "722i", "that_mode_mostly_changes": ["O10–H26", "O9–H26"], "free_energy_at_25_C_kJ_per_mol": {"ωB97M-V": -25.2, "PBE0-D3(BJ)": -24.8, "r²SCAN-D4": -43.6, "LC-ωPBE-D3(BJ)": -28.0, "ωB97M-V in C-PCM": -17.7}, "energy_without_thermal_terms_by_ωB97M-V_kJ_per_mol": -99.5, "note": "By ωB97M-V, with the thermal terms, it lies under a neighbouring minimum, and so is no barrier from that side.", "centre": "Si2", "centre's_charge": 1.84, "centre's_neighbours": [{"atoms": "Si2–N5", "group": "NH(Si), which leaves", "length_ang": 1.776, "bond_order": 0.67, "charge": -1.2, "hydrogen_bonds_accepted": 0}, {"atoms": "Si2–N1", "group": "NH₃", "length_ang": 1.935, "bond_order": 0.47, "charge": -0.76, "hydrogen_bonds_accepted": 0, "angle_from_the_leaving_atom": 95}, {"atoms": "Si2–N3", "group": "NH₃", "length_ang": 1.951, "bond_order": 0.45, "charge": -0.75, "hydrogen_bonds_accepted": 0, "angle_from_the_leaving_atom": 93}, {"atoms": "Si2–F4", "group": "F", "length_ang": 1.717, "bond_order": 0.47, "charge": -0.61, "hydrogen_bonds_accepted": 1, "angle_from_the_leaving_atom": 91}, {"atoms": "Si2–F7", "group": "F", "length_ang": 1.684, "bond_order": 0.52, "charge": -0.64, "hydrogen_bonds_accepted": 0, "angle_from_the_leaving_atom": 94}, {"atoms": "Si2–O11", "group": "OH₂", "length_ang": 1.842, "bond_order": 0.46, "charge": -0.75, "hydrogen_bonds_accepted": 0, "angle_from_the_leaving_atom": 177}], "other_changing_bonds": [{"atoms": "O9–H26", "length_ang": 1.159, "bond_order": 0.48}, {"atoms": "O9–H32", "length_ang": 1.422, "bond_order": 0.26}, {"atoms": "O10–H26", "length_ang": 1.272, "bond_order": 0.39}, {"atoms": "O11–H32", "length_ang": 1.07, "bond_order": 0.58}]}, {"point": "intermediate 4", "what": "an adduct", "molecules": "Si₂H₁₁N₃OF₂ + 5 H₂O", "free_energy_at_25_C_kJ_per_mol": {"ωB97M-V": -80.3, "PBE0-D3(BJ)": -69.9, "r²SCAN-D4": -82.3, "LC-ωPBE-D3(BJ)": -78.5, "ωB97M-V in C-PCM": -70.6}, "energy_without_thermal_terms_by_ωB97M-V_kJ_per_mol": -171.6, "centre": "Si2", "centre's_charge": 1.84, "centre's_neighbours": [{"atoms": "Si2–N5", "group": "NH(Si), which leaves", "length_ang": 1.81, "bond_order": 0.62, "charge": -1.16, "hydrogen_bonds_accepted": 1}, {"atoms": "Si2–N1", "group": "NH₃", "length_ang": 1.961, "bond_order": 0.44, "charge": -0.75, "hydrogen_bonds_accepted": 0, "angle_from_the_leaving_atom": 92}, {"atoms": "Si2–N3", "group": "NH₃", "length_ang": 1.95, "bond_order": 0.45, "charge": -0.76, "hydrogen_bonds_accepted": 0, "angle_from_the_leaving_atom": 93}, {"atoms": "Si2–F4", "group": "F", "length_ang": 1.722, "bond_order": 0.48, "charge": -0.64, "hydrogen_bonds_accepted": 0, "angle_from_the_leaving_atom": 91}, {"atoms": "Si2–F7", "group": "F", "length_ang": 1.724, "bond_order": 0.49, "charge": -0.65, "hydrogen_bonds_accepted": 0, "angle_from_the_leaving_atom": 179}, {"atoms": "Si2–O11", "group": "OH", "length_ang": 1.746, "bond_order": 0.58, "charge": -0.9, "hydrogen_bonds_accepted": 1, "angle_from_the_leaving_atom": 91}]}, {"point": "saddle 5", "what": "Between the two ends of its descents, H18 moves from O13 to N5.", "unstable_mode_per_cm": "493i", "that_mode_mostly_changes": ["O13–H18", "N5–H18"], "free_energy_at_25_C_kJ_per_mol": {"ωB97M-V": -46.7, "PBE0-D3(BJ)": -44.2, "r²SCAN-D4": -59.7, "LC-ωPBE-D3(BJ)": -49.4, "ωB97M-V in C-PCM": -35.7}, "energy_without_thermal_terms_by_ωB97M-V_kJ_per_mol": -136.3, "centre": "Si2", "centre's_charge": 1.85, "centre's_neighbours": [{"atoms": "Si2–N5", "group": "NH₂(Si), which leaves", "length_ang": 1.89, "bond_order": 0.52, "charge": -1.01, "hydrogen_bonds_accepted": 0}, {"atoms": "Si2–N1", "group": "NH₃", "length_ang": 1.934, "bond_order": 0.47, "charge": -0.77, "hydrogen_bonds_accepted": 0, "angle_from_the_leaving_atom": 90}, {"atoms": "Si2–N3", "group": "NH₃", "length_ang": 1.94, "bond_order": 0.47, "charge": -0.76, "hydrogen_bonds_accepted": 0, "angle_from_the_leaving_atom": 91}, {"atoms": "Si2–F4", "group": "F", "length_ang": 1.711, "bond_order": 0.49, "charge": -0.63, "hydrogen_bonds_accepted": 0, "angle_from_the_leaving_atom": 89}, {"atoms": "Si2–F7", "group": "F", "length_ang": 1.7, "bond_order": 0.51, "charge": -0.64, "hydrogen_bonds_accepted": 0, "angle_from_the_leaving_atom": 179}, {"atoms": "Si2–O11", "group": "OH", "length_ang": 1.734, "bond_order": 0.59, "charge": -0.9, "hydrogen_bonds_accepted": 1, "angle_from_the_leaving_atom": 90}], "other_changing_bonds": [{"atoms": "N5–H18", "length_ang": 1.185, "bond_order": 0.54}, {"atoms": "O13–H18", "length_ang": 1.356, "bond_order": 0.31}]}, {"point": "intermediate 5", "what": "an adduct", "molecules": "Si₂H₁₂N₃OF₂⁺ + OH⁻ + 4 H₂O", "free_energy_at_25_C_kJ_per_mol": {"ωB97M-V": -47.0, "PBE0-D3(BJ)": -40.0, "r²SCAN-D4": -57.2, "LC-ωPBE-D3(BJ)": -48.1, "ωB97M-V in C-PCM": -35.7}, "energy_without_thermal_terms_by_ωB97M-V_kJ_per_mol": -138.7, "centre": "Si2", "centre's_charge": 1.85, "centre's_neighbours": [{"atoms": "Si2–N5", "group": "NH₂(Si), which leaves", "length_ang": 1.923, "bond_order": 0.49, "charge": -0.95, "hydrogen_bonds_accepted": 0}, {"atoms": "Si2–N1", "group": "NH₃", "length_ang": 1.941, "bond_order": 0.47, "charge": -0.78, "hydrogen_bonds_accepted": 0, "angle_from_the_leaving_atom": 89}, {"atoms": "Si2–N3", "group": "NH₃", "length_ang": 1.951, "bond_order": 0.46, "charge": -0.76, "hydrogen_bonds_accepted": 0, "angle_from_the_leaving_atom": 175}, {"atoms": "Si2–F4", "group": "F", "length_ang": 1.713, "bond_order": 0.49, "charge": -0.63, "hydrogen_bonds_accepted": 0, "angle_from_the_leaving_atom": 89}, {"atoms": "Si2–F7", "group": "F", "length_ang": 1.683, "bond_order": 0.52, "charge": -0.64, "hydrogen_bonds_accepted": 0, "angle_from_the_leaving_atom": 92}, {"atoms": "Si2–O11", "group": "OH", "length_ang": 1.716, "bond_order": 0.62, "charge": -0.91, "hydrogen_bonds_accepted": 1, "angle_from_the_leaving_atom": 94}]}, {"point": "saddle 6", "what": "Between the two ends of its descents, H14 moves from N1 to O13.", "unstable_mode_per_cm": "951i", "that_mode_mostly_changes": ["N1–H14", "O13–H14"], "free_energy_at_25_C_kJ_per_mol": {"ωB97M-V": -39.5, "PBE0-D3(BJ)": -33.8, "r²SCAN-D4": -50.1, "LC-ωPBE-D3(BJ)": -39.3, "ωB97M-V in C-PCM": -25.5}, "energy_without_thermal_terms_by_ωB97M-V_kJ_per_mol": -121.0, "centre": "Si2", "centre's_charge": 1.84, "centre's_neighbours": [{"atoms": "Si2–N5", "group": "NH₂(Si), which leaves", "length_ang": 2.002, "bond_order": 0.43, "charge": -0.92, "hydrogen_bonds_accepted": 0}, {"atoms": "Si2–N1", "group": "NH₂", "length_ang": 1.85, "bond_order": 0.58, "charge": -0.9, "hydrogen_bonds_accepted": 1, "angle_from_the_leaving_atom": 89}, {"atoms": "Si2–N3", "group": "NH₃", "length_ang": 1.973, "bond_order": 0.44, "charge": -0.76, "hydrogen_bonds_accepted": 0, "angle_from_the_leaving_atom": 84}, {"atoms": "Si2–F4", "group": "F", "length_ang": 1.711, "bond_order": 0.48, "charge": -0.64, "hydrogen_bonds_accepted": 0, "angle_from_the_leaving_atom": 87}, {"atoms": "Si2–F7", "group": "F", "length_ang": 1.704, "bond_order": 0.48, "charge": -0.62, "hydrogen_bonds_accepted": 1, "angle_from_the_leaving_atom": 88}, {"atoms": "Si2–O11", "group": "OH", "length_ang": 1.723, "bond_order": 0.63, "charge": -0.95, "hydrogen_bonds_accepted": 0, "angle_from_the_leaving_atom": 174}], "other_changing_bonds": [{"atoms": "N1–H14", "length_ang": 1.334, "bond_order": 0.41}, {"atoms": "O13–H14", "length_ang": 1.189, "bond_order": 0.46}], "other_imaginary_modes_counted_as_real_per_cm": ["18i"]}, {"point": "intermediate 6", "what": "an adduct", "molecules": "Si₂H₁₁N₃OF₂ + 5 H₂O", "free_energy_at_25_C_kJ_per_mol": {"ωB97M-V": -40.6, "PBE0-D3(BJ)": -29.4, "r²SCAN-D4": -43.2, "LC-ωPBE-D3(BJ)": -38.0, "ωB97M-V in C-PCM": -24.9}, "energy_without_thermal_terms_by_ωB97M-V_kJ_per_mol": -130.3, "centre": "Si2", "centre's_charge": 1.83, "centre's_neighbours": [{"atoms": "Si2–N5", "group": "NH₂(Si), which leaves", "length_ang": 2.002, "bond_order": 0.42, "charge": -0.92, "hydrogen_bonds_accepted": 0}, {"atoms": "Si2–N1", "group": "NH₂", "length_ang": 1.81, "bond_order": 0.64, "charge": -1.0, "hydrogen_bonds_accepted": 1, "angle_from_the_leaving_atom": 94}, {"atoms": "Si2–N3", "group": "NH₃", "length_ang": 1.947, "bond_order": 0.45, "charge": -0.75, "hydrogen_bonds_accepted": 0, "angle_from_the_leaving_atom": 172}, {"atoms": "Si2–F4", "group": "F", "length_ang": 1.723, "bond_order": 0.48, "charge": -0.64, "hydrogen_bonds_accepted": 0, "angle_from_the_leaving_atom": 88}, {"atoms": "Si2–F7", "group": "F", "length_ang": 1.734, "bond_order": 0.47, "charge": -0.62, "hydrogen_bonds_accepted": 1, "angle_from_the_leaving_atom": 85}, {"atoms": "Si2–O11", "group": "OH", "length_ang": 1.727, "bond_order": 0.6, "charge": -0.91, "hydrogen_bonds_accepted": 1, "angle_from_the_leaving_atom": 91}]}, {"point": "saddle 7", "what": "Between the two ends of its descents, Si2–N5 breaks.", "unstable_mode_per_cm": "122i", "that_mode_mostly_changes": ["Si2–N5"], "free_energy_at_25_C_kJ_per_mol": {"ωB97M-V": -27.3, "PBE0-D3(BJ)": -11.7, "r²SCAN-D4": -27.7, "LC-ωPBE-D3(BJ)": -18.3, "ωB97M-V in C-PCM": -12.7}, "energy_without_thermal_terms_by_ωB97M-V_kJ_per_mol": -111.8, "centre": "Si2", "centre's_charge": 1.87, "centre's_neighbours": [{"atoms": "Si2–N5", "group": "NH₂(Si), which leaves", "length_ang": 2.637, "bond_order": 0.14, "charge": -0.98, "hydrogen_bonds_accepted": 0}, {"atoms": "Si2–N1", "group": "NH₃", "length_ang": 1.917, "bond_order": 0.48, "charge": -0.77, "hydrogen_bonds_accepted": 0, "angle_from_the_leaving_atom": 85}, {"atoms": "Si2–N3", "group": "NH₂", "length_ang": 1.768, "bond_order": 0.7, "charge": -1.0, "hydrogen_bonds_accepted": 1, "angle_from_the_leaving_atom": 176}, {"atoms": "Si2–F4", "group": "F", "length_ang": 1.67, "bond_order": 0.55, "charge": -0.62, "hydrogen_bonds_accepted": 0, "angle_from_the_leaving_atom": 74}, {"atoms": "Si2–F7", "group": "F", "length_ang": 1.697, "bond_order": 0.52, "charge": -0.61, "hydrogen_bonds_accepted": 1, "angle_from_the_leaving_atom": 86}, {"atoms": "Si2–O11", "group": "OH", "length_ang": 1.707, "bond_order": 0.64, "charge": -0.88, "hydrogen_bonds_accepted": 1, "angle_from_the_leaving_atom": 78}]}, {"point": "the products' complex", "molecules": "SiH₈N₂O₂F₂ + SiH₅N + 4 H₂O", "free_energy_at_25_C_kJ_per_mol": {"ωB97M-V": -105.8, "PBE0-D3(BJ)": -91.6, "r²SCAN-D4": -106.6, "LC-ωPBE-D3(BJ)": -104.2, "ωB97M-V in C-PCM": -90.0}, "energy_without_thermal_terms_by_ωB97M-V_kJ_per_mol": -189.2, "centre": "Si2", "centre's_charge": 1.88, "centre's_neighbours": [{"atoms": "Si2–N5", "group": "NH₂(Si), which leaves", "length_ang": 4.204, "bond_order": 0, "charge": -1.02, "hydrogen_bonds_accepted": 1}, {"atoms": "Si2–N1", "group": "NH₃", "length_ang": 1.982, "bond_order": 0.43, "charge": -0.76, "hydrogen_bonds_accepted": 0}, {"atoms": "Si2–N3", "group": "NH₃", "length_ang": 1.937, "bond_order": 0.46, "charge": -0.76, "hydrogen_bonds_accepted": 0}, {"atoms": "Si2–F4", "group": "F", "length_ang": 1.7, "bond_order": 0.5, "charge": -0.65, "hydrogen_bonds_accepted": 0}, {"atoms": "Si2–F7", "group": "F", "length_ang": 1.702, "bond_order": 0.51, "charge": -0.64, "hydrogen_bonds_accepted": 0}, {"atoms": "Si2–O8", "group": "OH", "length_ang": 1.739, "bond_order": 0.58, "charge": -0.92, "hydrogen_bonds_accepted": 1}, {"atoms": "Si2–O11", "group": "OH", "length_ang": 1.753, "bond_order": 0.56, "charge": -0.85, "hydrogen_bonds_accepted": 2}]}], "another_path": {"mechanism": "associative: the centre takes a new group, and the bond breaks afterwards", "points": ["the reactants' complex", "saddle 1", "intermediate 1", {"point": "saddle 8", "what": "Between the two ends of its descents, Si2–O11 forms, H22 moves from O10 to N3 and H27 moves from O11 to O10.", "unstable_mode_per_cm": "672i", "that_mode_mostly_changes": ["N3–H22", "O10–H22"], "free_energy_at_25_C_kJ_per_mol": {"ωB97M-V": 8.3, "PBE0-D3(BJ)": 14.5, "r²SCAN-D4": -0.5, "LC-ωPBE-D3(BJ)": 10.5, "ωB97M-V in C-PCM": 14.8}, "energy_without_thermal_terms_by_ωB97M-V_kJ_per_mol": -61.6, "centre": "Si2", "centre's_charge": 1.83, "centre's_neighbours": [{"atoms": "Si2–N5", "group": "NH(Si), which leaves", "length_ang": 1.774, "bond_order": 0.67, "charge": -1.2, "hydrogen_bonds_accepted": 0}, {"atoms": "Si2–N1", "group": "NH₃", "length_ang": 1.956, "bond_order": 0.46, "charge": -0.75, "hydrogen_bonds_accepted": 0, "angle_from_the_leaving_atom": 94}, {"atoms": "Si2–N3", "group": "NH₂", "length_ang": 1.84, "bond_order": 0.6, "charge": -0.91, "hydrogen_bonds_accepted": 1, "angle_from_the_leaving_atom": 101}, {"atoms": "Si2–F4", "group": "F", "length_ang": 1.697, "bond_order": 0.49, "charge": -0.64, "hydrogen_bonds_accepted": 0, "angle_from_the_leaving_atom": 94}, {"atoms": "Si2–F7", "group": "F", "length_ang": 1.691, "bond_order": 0.51, "charge": -0.64, "hydrogen_bonds_accepted": 0, "angle_from_the_leaving_atom": 96}, {"atoms": "Si2–O11", "group": "OH₂", "length_ang": 2.084, "bond_order": 0.31, "charge": -0.69, "hydrogen_bonds_accepted": 1, "angle_from_the_leaving_atom": 172}], "other_changing_bonds": [{"atoms": "N3–H22", "length_ang": 1.381, "bond_order": 0.36}, {"atoms": "O10–H22", "length_ang": 1.145, "bond_order": 0.5}]}, "intermediate 4", "saddle 5", "intermediate 5", "saddle 6", "intermediate 6", "saddle 7", "the products' complex"]}, "net_reaction": {"about": "That bond's reaction with the neutral reagent, between separate molecules in the continuum with no explicit water, each at 1 mol/L but for water, which is pure. Against eight measured equilibria, ωB97M-V's net reactions are 28 kJ/mol (109%) too favourable for the four in which HF replaces a borate's OH, and 6 (47%) off on average for the rest. Against the NBS tables (Wagman et al., J. Phys. Chem. Ref. Data 11, Suppl. 2, 1982), ωB97M-V in SMD hydrates a lone HF 14 kJ/mol (43%) too weakly, and a water 4 kJ/mol (16%) too strongly, which by itself makes the side with HF too high.", "smiles": "F + N[Si](N)(F)N[SiH3] >> N[SiH3] + N[Si](N)(F)F", "free_energy_at_25_C_kJ_per_mol": {"ωB97M-V": -77.1, "PBE0-D3(BJ)": -72.6, "r²SCAN-D4": -81.5, "LC-ωPBE-D3(BJ)": -72.2, "CCSD(T)": -76.4, "ωB97M-V in C-PCM": -78.3}, "energy_without_thermal_terms_by_ωB97M-V_kJ_per_mol": -70.9}, "other_saddles_or_held_points": {"about": "These are the structures' own B3LYP-D4 energies, with no thermal terms, above the reactants' complex. None is on the paths above.", "list": [{"between": ["the products' complex", "an adduct"], "is_a_saddle": true, "energy_kJ_per_mol": -26.9, "changing_bonds_ang": ["Si–N 2.64"]}, {"between": ["the products' complex", "a side reaction's product"], "is_a_saddle": true, "energy_kJ_per_mol": -14.5, "changing_bonds_ang": ["Si–N 2.65", "Si–O 3.21"]}, {"between": ["intermediate 1", "an adduct"], "is_a_saddle": true, "energy_kJ_per_mol": 2.1, "changing_bonds_ang": ["N–H 1.16", "O–H 1.41"]}, {"between": ["intermediate 3", "intermediate 1"], "is_a_saddle": true, "energy_kJ_per_mol": 20.6, "changing_bonds_ang": ["N–H 1.08", "Si–O 2.89"]}]}, "starts_in_the_search": 8572, "series": ["Si–NHSiH₃, with NH₂ or F on the centre, in which what changes is the number of F groups on the centre", "Si(NH₂)₂F–NHSiH₃ with each etchant"], "structures_ang": {"the separate cluster": ["N 1.978 -0.869 -0.623", "Si 0.960 0.347 0.002", "N 0.680 -0.005 1.632", "F 1.819 1.703 -0.305", "N -0.572 0.676 -0.695", "Si -2.114 -0.007 -0.296", "H 1.685 -1.843 -0.571", "H 2.507 -0.700 -1.476", "H 1.382 -0.459 2.212", "H -0.009 0.494 2.191", "H -0.570 1.290 -1.511", "H -3.070 0.368 -1.366", "H -2.635 0.493 1.004", "H -2.042 -1.488 -0.196"], "the reactants' complex": ["N 2.383 0.057 0.620", "Si 1.458 0.360 -0.760", "N 0.214 -0.937 -0.792", "F 2.199 0.102 -2.171", "N 0.800 1.904 -0.806", "Si 0.417 2.966 -2.132", "F -1.249 -1.272 1.462", "O -2.583 0.803 0.438", "O 0.350 0.343 2.799", "O 1.258 -3.566 -0.734", "O -2.004 0.209 -2.183", "O -0.091 -3.612 1.649", "O -0.730 2.568 1.651", "H 2.682 -0.897 0.831", "H 3.110 0.722 0.884", "H -0.515 -0.731 -1.508", "H 0.609 -1.892 -0.966", "H 0.429 2.238 0.096", "H 0.570 2.221 -3.402", "H 1.319 4.147 -2.156", "H -0.975 3.455 -1.987", "H -0.321 -1.024 0.115", "H -2.176 0.002 0.850", "H -2.046 1.541 0.799", "H 1.133 0.281 2.212", "H -0.284 -0.299 2.387", "H 0.883 -4.211 -1.353", "H 0.766 -3.705 0.116", "H -2.284 0.486 -1.273", "H -2.728 -0.345 -2.511", "H -0.771 -4.295 1.748", "H -0.587 -2.750 1.615", "H -0.338 1.834 2.192", "H -0.897 3.297 2.268"], "saddle 1": ["N 2.225 -1.556 -0.290", "Si 1.521 -0.458 -1.346", "N 0.127 -1.276 -2.181", "F 2.547 -0.280 -2.583", "N 1.084 1.108 -0.888", "Si 1.083 2.606 -1.775", "F -0.532 -1.156 0.393", "O -2.382 0.600 -0.364", "O 0.040 0.315 2.447", "O -0.429 -1.708 4.302", "O -1.690 0.704 -2.989", "O -0.483 -3.330 1.940", "O -1.437 2.478 1.509", "H 1.716 -1.882 0.528", "H 3.234 -1.569 -0.156", "H -0.440 -1.708 -1.432", "H -0.513 -0.593 -2.660", "H 0.708 1.184 0.059", "H 1.241 2.300 -3.215", "H 2.197 3.493 -1.350", "H -0.190 3.327 -1.537", "H 0.402 -2.004 -2.852", "H -1.739 -0.099 -0.084", "H -2.130 1.370 0.192", "H 0.996 0.478 2.417", "H -0.149 -0.270 1.658", "H 0.349 -1.813 4.870", "H -0.226 -0.927 3.735", "H -2.016 0.752 -2.050", "H -2.454 0.416 -3.510", "H -0.454 -2.898 2.819", "H -0.517 -2.566 1.316", "H -0.842 1.792 1.895", "H -0.846 3.172 1.181"], "intermediate 1": ["N 0.405 0.349 -1.068", "Si 1.313 -1.237 -0.671", "N 2.633 -1.024 0.432", "F 2.321 -0.942 -2.018", "N 0.659 -2.671 -1.363", "Si -0.587 -3.690 -0.735", "F 0.204 -1.392 0.672", "O 2.905 1.733 0.948", "O 0.494 2.673 1.719", "O -1.175 0.502 2.123", "O -3.048 1.256 0.330", "O -2.288 -0.218 -1.834", "O -1.302 3.408 -0.320", "H 0.873 0.905 -1.789", "H 0.289 0.952 -0.246", "H 2.528 -1.397 1.374", "H 3.569 -1.214 0.080", "H 1.059 -2.955 -2.256", "H -1.899 -2.997 -0.614", "H -0.758 -4.812 -1.695", "H -0.267 -4.267 0.595", "H -0.563 1.273 2.052", "H 2.812 0.759 0.754", "H 3.190 2.128 0.110", "H -2.001 2.741 -0.163", "H 1.398 2.361 1.444", "H -2.438 0.945 1.054", "H -0.563 0.143 -1.408", "H -3.934 1.300 0.720", "H 0.637 3.296 2.447", "H -2.681 0.264 -1.065", "H -2.452 -1.155 -1.646", "H -0.701 -0.224 1.669", "H -0.634 3.209 0.372"], "saddle 2": ["N 0.280 1.092 0.573", "Si 0.988 0.490 -0.956", "N 1.506 -0.846 -2.255", "F -0.550 0.383 -1.696", "N 1.540 1.877 -1.868", "Si 0.641 2.844 -2.964", "F 2.427 0.104 -0.173", "O -2.107 -0.952 3.462", "O 1.773 -2.419 2.140", "O 0.443 -0.197 2.913", "O 0.220 -1.728 -0.092", "O -2.393 -1.643 0.785", "O -3.078 0.646 -0.666", "H -0.680 1.422 0.467", "H 0.375 0.268 1.996", "H 2.519 -0.850 -2.403", "H 1.229 -1.783 -1.947", "H 2.496 2.178 -1.689", "H -0.583 3.437 -2.354", "H 1.510 3.959 -3.425", "H 0.183 2.094 -4.167", "H 1.066 -0.676 -3.163", "H -2.083 -1.730 4.041", "H -2.736 -0.843 0.327", "H 0.854 0.448 3.507", "H 1.347 -1.633 2.568", "H -1.159 -0.678 3.357", "H 0.820 1.899 0.893", "H 1.432 -3.187 2.623", "H -0.707 -1.689 0.253", "H -2.363 -1.406 1.742", "H 0.769 -2.031 0.664", "H -2.225 0.627 -1.145", "H -3.755 0.522 -1.348"], "intermediate 2": ["N 0.098 0.984 0.655", "Si 0.857 0.185 -0.799", "N 1.569 -0.980 -2.247", "F -0.612 0.201 -1.723", "N 1.482 1.633 -1.635", "Si 0.648 2.666 -2.707", "F 2.314 -0.149 0.005", "O -1.925 -0.953 3.372", "O 1.421 -2.449 2.072", "O 0.611 -0.069 2.994", "O 0.206 -1.508 -0.121", "O -2.279 -1.606 0.719", "O -3.156 0.534 -0.829", "H -0.922 0.917 0.658", "H 0.465 0.402 2.059", "H 2.545 -0.746 -2.443", "H 1.530 -1.980 -2.034", "H 2.450 1.878 -1.439", "H -0.609 3.228 -2.134", "H 1.533 3.813 -3.053", "H 0.248 2.024 -3.995", "H 1.051 -0.839 -3.119", "H -2.488 -0.229 3.683", "H -2.721 -0.861 0.252", "H 1.072 0.561 3.566", "H 1.256 -1.593 2.549", "H -1.008 -0.574 3.338", "H 0.303 1.983 0.652", "H 2.385 -2.525 2.003", "H -0.761 -1.536 0.176", "H -2.225 -1.340 1.669", "H 0.734 -1.881 0.642", "H -2.278 0.499 -1.264", "H -3.793 0.311 -1.525"], "saddle 3": ["N 0.150 1.013 0.671", "Si 0.880 0.219 -0.826", "N 1.564 -0.921 -2.293", "F -0.609 0.263 -1.701", "N 1.481 1.684 -1.644", "Si 0.629 2.725 -2.696", "F 2.340 -0.112 -0.036", "O -1.879 -0.798 3.335", "O 1.544 -2.362 1.984", "O 0.651 -0.061 2.905", "O 0.234 -1.464 -0.151", "O -2.236 -1.550 0.716", "O -3.149 0.616 -0.778", "H -0.872 1.020 0.647", "H 0.466 0.458 1.890", "H 2.534 -0.677 -2.510", "H 1.539 -1.923 -2.087", "H 2.441 1.949 -1.434", "H -0.619 3.286 -2.101", "H 1.510 3.873 -3.048", "H 0.210 2.086 -3.979", "H 1.025 -0.779 -3.152", "H -1.893 -1.555 3.940", "H -2.693 -0.806 0.262", "H 1.124 0.559 3.479", "H 1.285 -1.526 2.473", "H -0.920 -0.519 3.282", "H 0.423 1.997 0.703", "H 1.060 -3.079 2.421", "H -0.732 -1.488 0.155", "H -2.170 -1.285 1.667", "H 0.769 -1.850 0.604", "H -2.282 0.585 -1.232", "H -3.804 0.422 -1.465"], "intermediate 3": ["N 0.121 1.060 0.676", "Si 0.879 0.155 -0.845", "N 1.576 -0.989 -2.263", "F -0.628 0.194 -1.659", "N 1.407 1.636 -1.664", "Si 0.525 2.612 -2.760", "F 2.322 -0.068 -0.008", "O -1.918 -0.717 3.260", "O 1.432 -2.309 2.043", "O 0.593 -0.197 3.128", "O 0.263 -1.431 -0.082", "O -2.205 -1.558 0.703", "O -3.195 0.590 -0.777", "H -0.901 1.112 0.630", "H 0.357 0.629 1.608", "H 2.524 -0.705 -2.522", "H 1.613 -1.982 -2.013", "H 2.344 1.961 -1.435", "H -0.740 3.157 -2.191", "H 1.376 3.770 -3.146", "H 0.138 1.905 -4.014", "H 1.007 -0.918 -3.112", "H -2.055 -1.426 3.906", "H -2.689 -0.839 0.237", "H 1.023 0.179 3.908", "H 1.173 -1.449 2.579", "H -0.911 -0.510 3.285", "H 0.452 2.027 0.701", "H 2.398 -2.308 1.984", "H -0.721 -1.483 0.182", "H -2.152 -1.267 1.654", "H 0.794 -1.804 0.709", "H -2.339 0.565 -1.248", "H -3.863 0.409 -1.455"], "saddle 4": ["N 0.120 1.021 0.708", "Si 0.901 0.114 -0.814", "N 1.628 -1.010 -2.233", "F -0.598 0.164 -1.649", "N 1.425 1.610 -1.616", "Si 0.551 2.579 -2.722", "F 2.342 -0.086 0.036", "O -1.950 -0.833 3.267", "O 1.371 -2.332 1.997", "O 0.616 -0.347 3.166", "O 0.298 -1.458 -0.069", "O -2.227 -1.601 0.659", "O -3.169 0.586 -0.808", "H -0.902 1.054 0.661", "H 0.363 0.590 1.627", "H 2.549 -0.675 -2.526", "H 1.731 -1.993 -1.965", "H 2.358 1.939 -1.376", "H -0.726 3.116 -2.170", "H 1.399 3.745 -3.095", "H 0.187 1.874 -3.984", "H 1.031 -0.992 -3.065", "H -2.410 0.000 3.444", "H -2.692 -0.872 0.191", "H 1.094 -0.143 3.982", "H 1.079 -1.399 2.621", "H -0.963 -0.607 3.298", "H 0.437 1.993 0.734", "H 2.336 -2.337 1.926", "H -0.687 -1.517 0.151", "H -2.181 -1.313 1.608", "H 0.817 -1.850 0.780", "H -2.303 0.554 -1.261", "H -3.825 0.424 -1.503"], "intermediate 4": ["N 2.953 0.761 -0.324", "Si 1.602 0.256 1.004", "N 0.408 -0.184 2.481", "F 1.826 1.821 1.686", "N 0.255 0.876 -0.034", "Si -0.356 2.489 0.064", "F 2.901 -0.298 1.993", "O -2.247 -1.166 1.527", "O -3.444 0.240 -0.590", "O -1.782 -1.081 -2.336", "O 1.448 -1.344 0.320", "O -0.769 -2.664 -0.299", "O 0.611 0.340 -2.772", "H 2.889 0.178 -1.163", "H 2.855 1.733 -0.630", "H -0.534 -0.473 2.164", "H 0.278 0.618 3.104", "H 0.584 0.612 -1.813", "H -1.471 2.627 -0.911", "H -0.897 2.891 1.394", "H 0.691 3.472 -0.314", "H 0.778 -0.943 3.059", "H -0.488 0.188 -0.166", "H -1.798 -1.830 0.959", "H 0.560 1.169 -3.271", "H -2.872 -0.189 -1.277", "H -1.430 -1.730 -1.683", "H 3.903 0.659 0.041", "H 2.080 -1.969 0.699", "H 0.094 -2.210 -0.074", "H -2.720 -0.602 0.874", "H -0.575 -3.611 -0.354", "H -0.994 -0.551 -2.591", "H -4.338 -0.088 -0.770"], "saddle 5": ["N 2.804 0.705 -0.492", "Si 1.619 0.253 0.967", "N 0.468 -0.133 2.480", "F 1.809 1.845 1.566", "N 0.139 0.841 -0.050", "Si -0.434 2.515 0.127", "F 2.958 -0.236 1.894", "O -2.211 -0.970 1.438", "O -3.349 0.185 -0.848", "O -1.509 -1.107 -2.411", "O 1.402 -1.346 0.332", "O -0.813 -2.721 -0.212", "O 0.715 0.390 -2.481", "H 2.305 0.616 -1.399", "H 3.171 1.659 -0.431", "H -0.500 -0.374 2.206", "H 0.410 0.654 3.133", "H 0.381 0.670 -1.197", "H -1.618 2.663 -0.753", "H -0.836 2.810 1.519", "H 0.622 3.435 -0.341", "H 0.828 -0.929 3.015", "H -0.649 0.200 0.095", "H -1.808 -1.727 0.958", "H 0.565 1.187 -3.011", "H -2.708 -0.250 -1.471", "H -1.271 -1.781 -1.738", "H 3.613 0.078 -0.525", "H 2.075 -1.967 0.643", "H 0.046 -2.259 -0.004", "H -2.700 -0.496 0.728", "H -0.629 -3.670 -0.163", "H -0.682 -0.546 -2.503", "H -4.211 -0.194 -1.072"], "intermediate 5": ["N -1.985 -0.137 -0.798", "Si -0.815 1.177 0.023", "N -1.620 2.554 -1.101", "F -2.083 1.499 1.128", "N -0.174 -0.193 1.210", "Si -1.048 -0.521 2.740", "F 0.142 2.341 0.773", "O -0.277 -2.336 -0.524", "O 0.310 -1.325 -2.831", "O 2.571 0.420 2.272", "O 0.407 0.889 -1.147", "O 2.926 0.421 -0.426", "O 2.396 -2.394 -0.145", "H -2.186 0.044 -1.786", "H -2.890 -0.202 -0.323", "H -1.222 3.470 -0.873", "H -1.444 2.405 -2.099", "H 0.804 0.034 1.462", "H -0.318 -1.620 3.415", "H -2.418 -0.966 2.420", "H -1.028 0.682 3.594", "H -2.634 2.640 -0.979", "H -0.653 -3.213 -0.365", "H 0.053 -1.852 -2.000", "H 1.405 -2.398 -0.280", "H 2.655 -1.461 -0.272", "H 2.532 1.324 2.616", "H -1.529 -1.083 -0.757", "H -0.122 -1.094 0.658", "H 0.294 0.165 -1.804", "H 2.010 0.681 -0.730", "H 3.552 0.913 -0.977", "H 2.842 0.518 1.328", "H -0.455 -1.384 -3.421"], "saddle 6": ["N 2.041 1.061 -0.707", "Si 1.478 0.626 1.001", "N 0.657 0.112 2.720", "F 1.226 2.264 1.427", "N -0.406 0.624 0.323", "Si -1.352 2.147 0.420", "F 1.537 -1.042 0.657", "O -1.714 -1.616 1.715", "O 0.626 -2.238 -1.662", "O -2.184 -0.169 -2.697", "O 3.038 0.564 1.730", "O -1.953 -2.421 -0.896", "O 0.544 0.295 -2.584", "H 1.274 0.685 -1.731", "H 2.190 2.069 -0.796", "H -0.115 -0.562 2.631", "H 0.298 0.917 3.241", "H -0.377 0.326 -0.659", "H -1.487 2.527 1.839", "H -0.682 3.180 -0.392", "H -2.693 1.863 -0.141", "H 1.367 -0.324 3.313", "H -0.936 -0.133 0.791", "H -2.589 -1.370 2.052", "H 0.935 0.541 -3.434", "H 1.030 -1.996 -0.807", "H -2.249 -0.941 -2.100", "H 2.955 0.637 -0.883", "H 3.373 1.435 1.980", "H -1.002 -2.454 -1.194", "H -1.882 -2.001 0.819", "H -2.334 -3.279 -1.133", "H -1.218 0.036 -2.706", "H 0.604 -1.363 -2.137"], "intermediate 6": ["N -1.057 -1.184 -0.054", "Si -0.078 0.150 0.682", "N 1.340 -1.050 1.265", "F -0.862 -0.147 2.188", "N -1.464 1.544 0.302", "Si -2.614 1.967 1.618", "F 0.778 1.424 1.487", "O 0.987 4.073 0.674", "O 1.059 -1.338 -2.798", "O -0.245 -3.762 0.118", "O 0.767 0.550 -0.770", "O 0.872 2.970 -1.900", "O 2.112 -3.096 -0.992", "H -1.210 -1.088 -1.059", "H -1.980 -1.276 0.373", "H 1.753 -1.588 0.494", "H 1.005 -1.730 1.953", "H -1.982 1.240 -0.530", "H -3.455 3.082 1.117", "H -1.851 2.418 2.795", "H -3.466 0.795 1.889", "H 2.103 -0.531 1.709", "H 0.957 3.201 1.113", "H 0.939 3.829 -0.278", "H 1.455 -2.042 -2.226", "H 0.237 -1.724 -3.136", "H -0.172 -3.983 1.058", "H -0.546 -2.786 0.094", "H 0.815 2.052 -1.509", "H 0.775 -0.126 -1.482", "H -0.967 2.390 -0.004", "H 0.027 3.102 -2.355", "H 1.297 -3.492 -0.580", "H 2.670 -3.842 -1.258"], "saddle 7": ["N -1.515 -0.538 0.871", "Si -0.616 1.029 0.229", "N -0.231 1.605 1.855", "F -2.117 1.702 -0.058", "N -1.360 0.197 -2.160", "Si -0.642 1.151 -3.430", "F 0.131 2.318 -0.585", "O -1.801 -2.975 -0.862", "O 0.658 -1.956 2.571", "O 2.144 0.493 2.540", "O 0.659 -0.017 -0.211", "O 0.851 -2.689 -0.179", "O 2.952 2.363 0.467", "H -1.746 -1.229 0.139", "H -2.390 -0.309 1.350", "H -0.910 1.368 2.579", "H -0.089 2.615 1.904", "H -2.380 0.232 -2.123", "H -0.953 0.652 -4.800", "H 0.830 1.119 -3.264", "H -1.157 2.535 -3.323", "H 1.247 0.930 2.348", "H -1.933 -2.958 -1.822", "H -1.079 -0.785 -2.147", "H 2.074 2.509 0.076", "H 1.242 -1.167 2.600", "H 1.355 0.405 -0.732", "H -0.914 -1.038 1.547", "H 0.851 -1.700 -0.281", "H 0.847 -2.365 1.703", "H -0.823 -3.001 -0.738", "H 1.625 -3.011 -0.665", "H 2.400 0.803 3.422", "H 2.789 1.711 1.181"], "the products' complex": ["N 1.556 -1.633 -1.515", "Si -0.158 -1.405 -0.548", "N 0.757 -0.118 0.574", "F 0.412 -2.644 0.467", "N 2.752 1.612 -0.861", "Si 1.948 3.060 -1.391", "F -0.815 -2.531 -1.641", "O -0.577 -0.056 -1.564", "O -1.852 2.127 -0.438", "O -1.464 -0.672 3.054", "O -1.607 -1.319 0.437", "O -2.885 -3.679 0.950", "O -1.223 1.957 2.306", "H 1.691 -0.918 -2.235", "H 2.386 -1.614 -0.914", "H 1.239 -0.570 1.355", "H 0.092 0.542 0.990", "H 3.454 1.724 -0.127", "H 0.982 2.678 -2.447", "H 2.851 4.108 -1.943", "H 1.239 3.639 -0.224", "H 1.460 0.461 0.070", "H -1.394 1.361 -0.855", "H -1.050 -0.319 -2.365", "H -0.382 2.293 2.650", "H -1.607 2.076 0.510", "H -2.300 -0.914 3.480", "H 1.568 -2.539 -1.991", "H 3.150 1.024 -1.596", "H -2.249 -0.684 0.088", "H -2.408 -2.840 0.731", "H -2.702 -4.265 0.201", "H -1.548 -0.986 2.114", "H -1.315 1.045 2.678"], "saddle 8": ["N 0.353 0.928 -1.772", "Si -0.680 0.981 -0.112", "N -1.244 0.874 1.636", "F -1.042 -0.660 -0.352", "N -2.158 1.541 -0.917", "Si -3.425 0.585 -1.551", "F -0.025 2.518 0.149", "O 0.745 -1.891 -2.684", "O 0.768 -2.910 2.212", "O 0.460 -0.357 3.016", "O 1.163 0.297 0.580", "O 1.855 -2.198 -0.157", "O 3.307 2.065 0.132", "H -0.128 1.488 -2.480", "H 1.295 1.316 -1.676", "H -2.130 0.366 1.682", "H -1.437 1.804 2.012", "H -2.303 2.548 -0.937", "H -4.078 -0.302 -0.545", "H -4.478 1.490 -2.090", "H -2.996 -0.311 -2.663", "H -0.378 0.225 2.494", "H 1.153 -2.109 -1.816", "H 1.450 -2.030 -3.334", "H 2.541 1.477 0.310", "H 0.620 -2.004 2.595", "H 1.114 0.111 1.562", "H 0.455 -0.025 -2.159", "H 1.451 -0.577 0.197", "H -0.111 -3.313 2.160", "H 2.803 -2.396 -0.114", "H 1.461 -2.574 0.677", "H 0.695 0.091 3.841", "H 2.926 2.955 0.105"]}, "run_times": ["search by a learned potential (OrbMol-v2) plus a model of solvation (34 atoms): 724 s on 32 vCPUs (AMD EPYC).", "convergence of saddles, with the descents to their ends, by B3LYP-D4 in C-PCM water, in PySCF, 13 runs (34 atoms): 373 to 1,319 s each on 16 vCPUs (AMD EPYC, Intel Xeon).", "relaxation of the lowest candidates by B3LYP-D4 in C-PCM water, in PySCF, 9 runs (34 atoms): 58 to 757 s each on 16 vCPUs (AMD EPYC, Intel Xeon).", "vibrations by B3LYP-D4 in C-PCM water, in PySCF, 16 runs (34 atoms): 722 to 1,533 s each on 32 vCPUs (AMD EPYC, Intel Xeon).", "def2-TZVPD single points in PySCF, in four functionals in SMD water, and in ωB97M-V also in C-PCM and a vacuum, 17 runs (34 atoms): 715 to 1,126 s each on 8 vCPUs (AMD EPYC, Intel Xeon).", "search by a learned potential (OrbMol-v2) plus a model of solvation, 2 runs (14 to 20 atoms): 185 to 680 s each on 16 vCPUs (AMD EPYC, Intel Xeon).", "relaxation of the lowest candidates by B3LYP-D4 in C-PCM water, in PySCF, 5 runs (2 to 20 atoms): 12 to 271 s each on 4 vCPUs (AMD EPYC, Intel Xeon).", "vibrations by B3LYP-D4 in C-PCM water, in PySCF, 2 runs (14 to 20 atoms): 147 to 299 s each on 16 vCPUs (AMD EPYC, Intel Xeon).", "search by a learned potential (OrbMol-v2) plus a model of solvation, 3 runs (2 to 9 atoms): 11 to 204 s each on 4 vCPUs (AMD EPYC).", "vibrations by B3LYP-D4 in C-PCM water, in PySCF, 3 runs (2 to 9 atoms): 7 to 103 s each on 4 vCPUs (AMD EPYC).", "def2-TZVPD single points in PySCF, in four functionals in SMD water, and in ωB97M-V also in C-PCM and a vacuum, 5 runs (2 to 20 atoms): 11 to 288 s each on 4 vCPUs (AMD EPYC)."]}